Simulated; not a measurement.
{"material": "amorphous Si₇₇N₁₁H₇O₅ at 2.529 g/cm³", "family": "covalent amorphous films", "design": {"base": "Si", "second": "N", "second_percent": 11, "third": "H", "third_percent": 7, "fourth": "O", "fourth_percent": 5, "packing": 105}, "nominal_atomic_percent": {"H": 7.0, "N": 11.0, "O": 5.0, "Si": 77.0}, "method": "One cell of this glass, which learned potentials quenched from the melt and DFT then relaxed. One cell's values scatter about the glass's. Springs hindered gas molecules from forming while it was hot, and O from bonding to C or H. The density is an input. So fast a quench leaves far more dangling bonds than a real film has, and the composition may really crystallise or unmix. VASP then calculated the cells in r²SCAN+rVV10 at one k-point, without spin. A cell counts as relaxed if no force is over 0.15 eV/Å. A learned potential proposes how the ions follow a strain or a field, and directions in which it slides are pinned. That can leave one cell's modulus a fifth too high. The moduli are Voigt's averages, an upper bound. Neighbours are counted within 0.4 Å of the sum of their covalent radii but not across four-membered rings, and their means are over the atoms other than hydrogen. The mean bond length averages each kind of bond's median, and leaves out bonds to hydrogen. The formation energy is from the elements' crystals and molecules, whose runs had their own cutoff and k-meshes, with no correction. The electrons' responses are plain r²SCAN's. The spectrum is of independent electrons on a finer mesh, with the empty bands raised by HSE06's shift. The index is at 633 nm, from ε∞ in a finite field, with that spectrum's dispersion. A defect's absorption can pull a cell's index below √ε∞.", "check_against_measurements": {"summary": "Against measurements on deposited films, at their measured densities, this method's mean error, and its root-mean-square error in a change, were: Young's modulus 15% high and 31% (9 cases, and 4 with no value); index 31% high and 76% (10 cases, and 7 with no value); dielectric constant κ 4% low and 23% (13 cases, and 1 with no value). Over amorphous materials of all sorts, they were 1% high and 2% for 50 bond lengths, and 1% high and 13% for 53 coordination numbers. The index did no better than predicting no change. No formation energy or thermal conductivity was compared.", "properties": {"Young's modulus": {"bar": "missed, with an error in a change of 31%, against a bar of 22% and 143% for predicting no change", "least_change_taken_as_resolved": "37%"}, "dielectric constant κ": {"bar": "missed, with an error in a change of 23%, against a bar of 15% and 40% for predicting no change", "least_change_taken_as_resolved": "27%"}, "mean bond length": {"bar": "missed, with an error in a change of 2.7% among films, against a bar of 2% and 22% for predicting no change", "least_change_taken_as_resolved": "4%"}, "mean coordination number": {"bar": "missed, with an error in a change of 13% (15% among films), against a bar of 10% and 69% for predicting no change", "least_change_taken_as_resolved": "17%"}}, "failed": {"refractive index": "an error in a change of 76%, against a bar of 3.5% and 18% for predicting no change"}}, "atoms_in_the_cell": {"H": 8, "N": 12, "O": 5, "Si": 82}, "density_g_per_cm3": 2.529, "youngs_modulus_gpa": 118.815, "mean_coordination": 3.758, "mean_bond_length_angstrom": 2.189, "formation_energy_ev_per_atom": -0.118, "pressure_gpa": 2.872, "bulk_modulus_gpa": 79.806, "shear_modulus_gpa": 47.455, "hse06_gap_between_levels_at_gamma_ev": 0.314, "failures": ["It gave no response to a field. Its ε∞ was very uneven or far too large, as a level in the gap can make it, and is left out."], "structure_from_the_learned_potential": {"cubic_cell_side_angstrom": 11.889, "positions_angstrom": {"H": [[2.11, 4.724, 1.634], [5.683, 11.068, 5.402], [10.6, 4.863, 4.857], [1.703, 3.405, 9.586], [11.388, 8.052, 7.919], [11.266, 3.98, 9.653], [11.276, 8.873, 10.556], [6.472, 1.763, 4.178]], "N": [[10.202, 4.917, 7.434], [8.022, 6.329, 8.438], [8.884, 0.174, 3.419], [2.853, 7.174, 7.483], [8.672, 8.312, 10.349], [4.237, 8.538, 1.854], [1.466, 7.358, 10.165], [0.924, 5.472, 8.241], [11.488, 7.005, 0.4], [3.495, 5.529, 9.509], [0.46, 9.028, 2.078], [10.653, 6.527, 9.647]], "O": [[6.342, 7.177, 2.783], [6.496, 6.155, 5.185], [8.59, 7.329, 4.138], [6.368, 3.683, 5.853], [6.536, 8.768, 4.918]], "Si": [[1.35, 4.445, 6.843], [4.462, 2.62, 8.471], [3.031, 10.703, 7.993], [6.789, 0.172, 7.882], [10.972, 4.093, 6.091], [10.811, 8.725, 2.898], [3.31, 6.45, 4.231], [3.467, 1.286, 2.332], [7.739, 9.994, 7.415], [3.487, 4.663, 11.006], [2.24, 10.518, 11.408], [0.937, 10.557, 9.105], [9.725, 11.666, 0.301], [5.877, 3.785, 2.077], [4.66, 4.988, 8.257], [8.175, 8.13, 0.139], [7.352, 11.377, 2.824], [4.48, 2.522, 10.804], [1.731, 2.099, 5.746], [10.368, 2.978, 10.673], [10.595, 10.979, 10.115], [5.008, 1.109, 6.763], [11.687, 7.463, 10.646], [3.708, 8.653, 7.113], [9.824, 2.061, 5.998], [0.642, 0.902, 8.583], [8.956, 6.691, 9.85], [8.023, 3.866, 3.178], [7.229, 11.248, 10.758], [5.38, 0.191, 1.585], [2.138, 2.664, 8.348], [11.156, 3.743, 0.839], [11.661, 9.415, 7.377], [3.308, 5.761, 6.453], [0.313, 11.238, 4.552], [2.617, 1.985, 0.264], [2.355, 8.115, 11.478], [9.978, 10.743, 3.944], [8.196, 3.262, 9.946], [5.504, 2.507, 5.069], [2.169, 6.456, 8.898], [8.124, 1.425, 11.419], [9.26, 4.979, 1.5], [8.471, 1.87, 7.98], [9.977, 7.184, 1.32], [5.833, 8.77, 8.086], [7.953, 10.279, 0.909], [5.166, 10.795, 9.243], [6.143, 2.088, 0.513], [1.026, 0.695, 11.114], [4.582, 8.544, 0.111], [9.557, 7.488, 5.523], [11.648, 7.335, 4.618], [3.968, 3.244, 3.451], [0.936, 9.149, 5.402], [4.96, 5.455, 0.749], [10.334, 1.195, 9.227], [4.714, 6.968, 2.44], [3.152, 8.669, 4.885], [1.198, 5.94, 3.369], [8.035, 5.16, 11.353], [0.964, 7.482, 1.405], [11.54, 2.301, 2.651], [6.983, 7.379, 4.242], [8.792, 5.803, 6.976], [3.066, 0.123, 5.988], [1.532, 3.475, 3.766], [4.08, 9.798, 3.077], [11.232, 5.262, 8.718], [4.635, 10.821, 11.543], [1.589, 4.094, 0.381], [11.712, 0.46, 1.25], [1.194, 10.529, 1.654], [8.662, 9.843, 9.534], [9.357, 1.867, 3.7], [6.027, 10.196, 4.259], [2.458, 11.478, 3.496], [6.257, 6.868, 11.337], [11.783, 0.809, 6.29], [7.445, 4.788, 5.339], [9.638, 9.748, 6.106], [6.332, 6.607, 8.892]]}}, "structure_relaxed_by_dft": {"cubic_cell_side_angstrom": 11.889, "positions_angstrom": {"H": [[2.042, 4.757, 1.69], [5.674, 11.051, 5.457], [10.668, 4.726, 4.82], [1.732, 3.472, 9.507], [11.362, 8.105, 7.885], [11.375, 3.95, 9.553], [11.282, 8.856, 10.489], [6.431, 1.751, 4.173]], "N": [[10.211, 4.917, 7.418], [8.032, 6.312, 8.407], [8.882, 0.174, 3.384], [2.892, 7.189, 7.443], [8.67, 8.285, 10.341], [4.23, 8.571, 1.831], [1.466, 7.368, 10.128], [0.914, 5.547, 8.117], [11.507, 7.0, 0.379], [3.48, 5.563, 9.479], [0.471, 9.042, 2.021], [10.666, 6.489, 9.62]], "O": [[6.332, 7.191, 2.764], [6.496, 6.17, 5.175], [8.592, 7.317, 4.105], [6.366, 3.678, 5.861], [6.557, 8.794, 4.874]], "Si": [[1.347, 4.468, 6.767], [4.463, 2.641, 8.48], [3.117, 10.705, 8.036], [6.804, 0.168, 7.893], [10.946, 4.019, 6.119], [10.813, 8.767, 2.836], [3.328, 6.483, 4.221], [3.475, 1.292, 2.317], [7.787, 9.988, 7.426], [3.426, 4.688, 10.973], [2.217, 10.584, 11.361], [0.978, 10.594, 9.033], [9.88, 11.256, 0.362], [5.812, 3.827, 2.078], [4.672, 5.005, 8.253], [8.163, 8.051, 0.129], [7.335, 11.379, 2.814], [4.395, 2.552, 10.799], [1.626, 1.892, 5.794], [9.994, 2.724, 11.109], [10.693, 10.949, 10.092], [4.995, 1.1, 6.807], [11.677, 7.445, 10.612], [3.767, 8.663, 7.113], [9.767, 2.014, 6.051], [0.668, 0.974, 8.689], [8.981, 6.674, 9.807], [7.993, 3.858, 3.161], [7.426, 11.237, 10.869], [5.417, 0.291, 1.53], [2.15, 2.689, 8.272], [11.16, 3.723, 0.941], [11.674, 9.456, 7.314], [3.359, 5.77, 6.429], [0.344, 11.295, 4.503], [2.569, 2.018, 0.289], [2.362, 8.162, 11.412], [10.016, 10.763, 3.913], [7.948, 3.24, 9.942], [5.497, 2.483, 5.103], [2.157, 6.485, 8.835], [8.115, 1.469, 11.54], [9.281, 4.991, 1.543], [8.497, 1.834, 8.061], [9.997, 7.181, 1.307], [5.877, 8.795, 8.114], [7.977, 10.154, 0.981], [5.279, 10.825, 9.321], [6.095, 2.209, 0.448], [0.959, 0.732, 11.174], [4.6, 8.613, 0.092], [9.58, 7.48, 5.477], [11.666, 7.376, 4.555], [3.941, 3.212, 3.51], [0.943, 9.187, 5.355], [4.909, 5.49, 0.725], [10.375, 1.266, 9.384], [4.705, 7.004, 2.423], [3.164, 8.703, 4.91], [1.221, 5.994, 3.317], [8.116, 5.119, 11.332], [1.008, 7.508, 1.361], [11.555, 2.299, 2.784], [6.985, 7.389, 4.22], [8.822, 5.803, 6.95], [3.097, 0.041, 5.998], [1.539, 3.543, 3.965], [4.04, 9.807, 3.09], [11.269, 5.175, 8.729], [4.601, 10.899, 11.555], [1.553, 4.129, 0.401], [11.643, 0.483, 1.31], [1.166, 10.562, 1.561], [8.747, 9.834, 9.536], [9.335, 1.859, 3.749], [5.993, 10.227, 4.27], [2.411, 11.465, 3.367], [6.216, 6.879, 11.296], [11.673, 0.662, 6.386], [7.431, 4.79, 5.326], [9.642, 9.745, 6.054], [6.35, 6.615, 8.859]]}}, "run_times": ["melt and quenches on learned NEPs in LAMMPS, and an anneal on PET-MAD-S 1.6, 6 runs (101 to 108 atoms): 2,408 to 6,340 s each on 4 vCPUs (AMD EPYC, Intel Xeon).", "r²SCAN+rVV10 relaxation in VASP, 6 runs (101 to 108 atoms): 519 to 2,473 s each on 16 vCPUs (AMD EPYC, Intel Xeon).", "r²SCAN response to a field in VASP, 2 runs (101 to 107 atoms): 3,436 to 4,043 s each on 16 vCPUs (AMD EPYC).", "r²SCAN+rVV10 force constants in VASP (101 atoms): 1,173 s on 16 vCPUs (AMD EPYC).", "r²SCAN+rVV10 elastic constants in VASP, 6 runs (101 to 108 atoms): 946 to 1,904 s each on 16 vCPUs (AMD EPYC, Intel Xeon).", "HSE06 levels in VASP, 4 runs (101 to 108 atoms): 131 to 189 s each on 16 vCPUs (AMD EPYC).", "r²SCAN optical spectrum in VASP, 4 runs (101 to 108 atoms): 651 to 914 s each on 16 vCPUs (AMD EPYC).", "r²SCAN+rVV10 force constants in VASP, with no result: 341 s on 16 vCPUs (Intel Xeon).", "r²SCAN response to a field in VASP, with no result, 2 runs: 56 to 132 s each on 16 vCPUs (AMD EPYC, Intel Xeon)."]}